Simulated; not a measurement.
{"material": "amorphous SiO₂/largely crystalline HfO₂ with an oxide layer of 75% W and 25% Rb", "family": "dipole layers between amorphous silica and largely crystalline hafnia", "design": {"dopant": "W", "codopant": "Rb", "share": 25}, "added_cations_1e14_per_cm2": {"Rb": 1.81, "W": 5.44}, "method": "Learned potentials made this structure. NEP89 quenched the two films, and PET-MAD relaxed them, and then, with every mass set to 25 u, melted the middle of the stack at 5000 K, held it at 3200 K for 4.5 ps, cooled it to 1400 K in 9 ps and then to 100 K, and relaxed it. r²SCAN at 500 eV (PAW, Γ point, dipole correction) then relaxed it for up to 12 steps, towards 0.12 eV/Å. Atoms tagged 0 stayed where the potentials put them, and those tagged 2 moved as one body. The undoped stacks' and crystalline oxides' values were calculated beforehand in the DFT code, with the same PAW files. A threshold shift is the vacuum step of a blank, which is the same stack with a layer of HfO₂, less this stack's.", "check_against_measurements": "This method missed its check: for six elements, differences between mean shifts were 0.32 V off, where 0.25 was allowed and predicting no change gives 0.44. That supports a large change's direction, and not its size. The other quantities are unchecked. No measured shift was compared for Rb. No measured shift was compared for W.", "limits": "There is no silicon channel, gate metal or fixed charge, and the layer was put at the interface by hand. The potentials have no explicit long-range electrostatics. PET-MAD's energies favour large dipoles more than r²SCAN's do, so it probably exaggerates differences between layers. The slab's free faces can set its gap. The melt's height is fixed by an assumed volume for each oxide, which the added thickness mostly repeats.", "note": "This is one small glass. Its step scatters from glass to glass by 0.6 to 1.2 V, depending on the layer, so only the mean of many is a prediction. A state's shares are as the DFT code divides it among the atoms, and another division would give other shares.", "zero_of_the_shifts": "The blank only adds HfO₂ to HfO₂, which should shift nothing, yet its vacuum step lies 0.26 ± 0.05 V from that of the stack with no layer, for an unknown cause. So the zero of these shifts is unsure by about that much, and those from the blank were mostly more negative than the measured ones.", "threshold_shift_of_all_cells_V": {"mean": -0.943, "standard_error": 0.091, "cells": 125, "mean_from_the_stack_with_no_layer": -0.665}, "r2SCAN": {"vacuum_step_hafnia_less_silica_eV": 0.746, "slab_gap_eV": 1.986, "highest_filled_state_shares": {"Si": 0.0, "O": 0.95, "Hf": 0.05, "Rb": 0.0, "W": 0.0}, "lowest_empty_state_shares": {"Si": 0.01, "O": 0.4, "Hf": 0.01, "Rb": 0.0, "W": 0.58}, "threshold_shift_V": -2.119, "largest_force_left_eV_per_angstrom": 0.692, "dopants": {"Rb": {"effective_coordination_number": 6.67, "oxygen_bond_angstrom": 2.968, "share_of_its_oxygens_on_Si": 0.29, "share_of_its_oxygens_on_Hf": 0.43}, "W": {"effective_coordination_number": 4.5, "oxygen_bond_angstrom": 1.831, "share_of_its_oxygens_on_Si": 0.17, "share_of_its_oxygens_on_Hf": 0.69}}, "Si_O_Si_bridges": 45, "oxygens_on_one_Si": 6, "O_O_bonds": 0}, "structure_from_the_learned_potentials": {"cell_angstrom": [10.5, 10.5, 30.0], "elements": "Si Si Si O Si O Si O O O O Si Si Si Si O O Si O Si Si O O Si O Si O O Si O O Si O Si O Si Si O Si Si Si O O O O O O O O Si O O O O Si O O O O O O O O O O O O O O O O O O Hf Hf O O O O O O O O O Hf O O O O O O O O Hf O O O Hf O Hf O O Hf O Hf Hf Hf O O O Hf O O Hf Hf O O Hf O O Hf Hf O O O Hf Hf O O Hf Hf O Hf O O O O Hf Hf O O Hf O O Rb O W O O O W O O O O O Rb W O O O O W W O O O O W O O", "tags": "101111000111011101011101101001101000010001110000010101001001000001010111211112112111222122212111221211221122222222112222112121111211212112121221111111111111111111111111111", "positions_angstrom": [[2.73, 6.611, 11.298], [4.583, 10.281, 6.044], [5.56, 6.181, 10.969], [4.155, 0.108, 12.673], [0.287, 8.284, 11.814], [8.213, 3.887, 9.998], [7.96, 3.932, 8.43], [3.571, 0.845, 5.286], [2.392, 4.998, 7.549], [1.815, 5.329, 11.661], [5.839, 6.948, 9.582], [8.514, 6.239, 11.668], [2.43, 1.911, 5.803], [4.629, 0.818, 11.272], [4.386, 3.331, 10.193], [3.567, 0.624, 10.001], [4.439, 0.126, 7.647], [1.667, 3.761, 11.283], [9.932, 1.533, 7.303], [9.075, 3.482, 11.287], [7.796, 0.801, 11.183], [4.27, 6.646, 11.867], [4.771, 2.489, 8.825], [3.756, 0.286, 14.267], [5.239, 4.653, 10.505], [3.667, 1.329, 8.449], [3.018, 6.631, 9.699], [2.744, 3.464, 5.375], [8.448, 7.494, 6.601], [6.208, 0.491, 10.917], [8.922, 0.217, 15.284], [3.612, 7.319, 6.332], [2.1, 2.908, 12.556], [7.721, 10.218, 5.863], [0.664, 5.128, 5.683], [2.115, 6.365, 8.38], [6.062, 6.389, 8.07], [8.256, 2.217, 11.888], [2.249, 4.91, 5.924], [8.604, 1.15, 8.156], [9.87, 1.815, 5.699], [2.762, 3.531, 10.093], [10.431, 8.485, 10.24], [8.757, 6.476, 10.082], [9.361, 3.34, 5.362], [0.924, 1.578, 5.234], [7.606, 2.42, 7.972], [9.434, 7.773, 7.879], [8.337, 8.736, 5.561], [9.929, 7.264, 9.284], [4.711, 6.505, 7.21], [4.692, 2.43, 11.522], [7.852, 10.403, 7.476], [8.155, 10.266, 12.404], [9.651, 4.77, 6.105], [9.295, 4.494, 7.678], [0.633, 6.245, 9.002], [6.132, 10.405, 5.518], [3.072, 6.178, 5.275], [8.919, 4.774, 12.272], [4.128, 8.732, 5.745], [7.008, 7.414, 7.295], [8.808, 6.131, 5.771], [6.715, 4.896, 8.06], [2.352, 7.602, 7.341], [0.092, 9.554, 12.775], [8.712, 0.802, 5.12], [1.842, 7.826, 11.905], [2.51, 1.845, 7.431], [8.654, 0.781, 9.774], [6.898, 6.343, 11.911], [0.143, 3.327, 10.895], [8.611, 1.626, 24.807], [5.418, 5.808, 17.879], [8.486, 0.094, 20.717], [2.215, 1.199, 19.761], [1.659, 4.712, 14.509], [8.581, 3.376, 22.852], [8.626, 8.098, 17.343], [7.222, 1.956, 20.998], [0.926, 8.612, 24.88], [9.756, 8.823, 21.241], [7.291, 4.674, 21.038], [4.601, 1.668, 21.185], [4.735, 5.114, 23.337], [8.614, 8.618, 24.816], [8.578, 10.365, 22.861], [2.21, 8.944, 20.379], [5.855, 3.367, 23.04], [3.365, 1.618, 24.819], [8.584, 6.876, 22.851], [3.946, 6.593, 18.83], [0.611, 6.87, 23.051], [0.424, 8.475, 19.648], [7.095, 10.253, 17.464], [9.814, 5.025, 21.158], [3.367, 8.609, 24.807], [7.325, 6.867, 24.433], [2.326, 4.114, 18.483], [9.991, 5.122, 23.338], [0.61, 1.144, 17.46], [9.844, 1.518, 21.26], [7.32, 3.372, 24.433], [3.332, 6.848, 22.859], [3.45, 6.938, 20.69], [0.438, 5.164, 19.204], [9.991, 8.617, 23.35], [3.326, 10.371, 22.862], [3.326, 3.358, 22.853], [3.365, 5.105, 24.813], [9.992, 1.62, 23.345], [0.924, 1.62, 24.875], [0.922, 5.12, 24.871], [7.322, 10.369, 24.441], [5.141, 0.704, 17.248], [0.315, 3.096, 19.36], [0.603, 3.37, 23.054], [2.076, 10.365, 24.45], [6.176, 8.615, 24.864], [0.604, 10.367, 23.067], [8.868, 3.176, 20.633], [5.667, 3.399, 20.772], [6.17, 5.118, 24.862], [1.554, 6.51, 20.17], [8.612, 5.126, 24.804], [8.228, 6.404, 20.732], [3.691, 10.361, 20.598], [0.647, 5.8, 17.342], [4.671, 10.228, 18.885], [2.074, 6.861, 24.444], [2.305, 5.02, 16.56], [9.671, 6.877, 19.411], [4.734, 1.619, 23.343], [6.908, 6.742, 19.178], [6.172, 1.624, 24.866], [8.323, 1.823, 18.867], [5.841, 7.734, 17.112], [4.743, 8.613, 23.34], [9.125, 0.741, 17.424], [5.85, 10.368, 23.056], [9.696, 10.082, 19.032], [2.075, 3.366, 24.442], [5.857, 6.864, 23.042], [4.558, 5.138, 21.196], [9.294, 5.923, 15.285], [3.129, 1.756, 14.524], [9.017, 9.582, 13.935], [5.946, 3.95, 18.831], [10.473, 8.544, 15.085], [4.926, 0.084, 15.332], [1.591, 2.896, 14.417], [4.587, 8.581, 21.233], [0.014, 2.281, 14.183], [7.114, 4.915, 16.625], [4.277, 5.075, 16.426], [2.368, 7.035, 15.629], [5.581, 3.674, 14.352], [7.145, 8.464, 18.139], [2.562, 9.735, 14.759], [9.608, 7.238, 12.376], [1.37, 8.854, 17.545], [8.883, 2.725, 16.554], [1.593, 8.579, 15.822], [1.797, 2.221, 18.368], [3.433, 1.764, 17.566], [1.661, 3.073, 16.303], [8.685, 4.387, 18.826], [6.298, 2.28, 16.945], [7.609, 3.482, 17.578], [7.307, 9.122, 19.919], [7.931, 8.318, 14.296]]}, "structure_after_r2SCAN": {"cell_angstrom": [10.5, 10.5, 30.0], "elements": "Si Si Si O Si O Si O O O O Si Si Si Si O O Si O Si Si O O Si O Si O O Si O O Si O Si O Si Si O Si Si Si O O O O O O O O Si O O O O Si O O O O O O O O O O O O O O O O O O Hf Hf O O O O O O O O O Hf O O O O O O O O Hf O O O Hf O Hf O O Hf O Hf Hf Hf O O O Hf O O Hf Hf O O Hf O O Hf Hf O O O Hf Hf O O Hf Hf O Hf O O O O Hf Hf O O Hf O O Rb O W O O O W O O O O O Rb W O O O O W W O O O O W O O", "tags": "101111000111011101011101101001101000010001110000010101001001000001010111211112112111222122212111221211221122222222112222112121111211212112121221111111111111111111111111111", "positions_angstrom": [[2.736, 6.588, 11.29], [4.583, 10.281, 6.044], [5.569, 6.178, 10.961], [4.099, 0.101, 12.59], [0.345, 8.316, 11.74], [8.221, 3.881, 9.993], [7.96, 3.932, 8.43], [3.571, 0.845, 5.286], [2.392, 4.998, 7.549], [1.771, 5.334, 11.599], [5.832, 6.956, 9.572], [8.524, 6.265, 11.642], [2.43, 1.911, 5.803], [4.627, 0.822, 11.237], [4.383, 3.344, 10.179], [3.552, 0.629, 9.972], [4.439, 0.126, 7.647], [1.668, 3.752, 11.237], [9.932, 1.533, 7.303], [9.089, 3.477, 11.29], [7.811, 0.777, 11.175], [4.272, 6.618, 11.849], [4.771, 2.489, 8.825], [3.673, 0.297, 14.17], [5.261, 4.654, 10.48], [3.667, 1.329, 8.449], [3.017, 6.632, 9.686], [2.744, 3.464, 5.375], [8.448, 7.494, 6.601], [6.213, 0.505, 10.894], [9.087, 0.104, 15.112], [3.612, 7.319, 6.332], [2.168, 2.906, 12.471], [7.721, 10.218, 5.863], [0.664, 5.128, 5.683], [2.115, 6.365, 8.38], [6.062, 6.389, 8.07], [8.271, 2.2, 11.873], [2.249, 4.91, 5.924], [8.604, 1.15, 8.156], [9.87, 1.815, 5.699], [2.769, 3.564, 10.038], [10.51, 8.473, 10.161], [8.764, 6.486, 10.056], [9.361, 3.34, 5.362], [0.924, 1.578, 5.234], [7.606, 2.42, 7.972], [9.434, 7.773, 7.879], [8.337, 8.736, 5.561], [9.949, 7.247, 9.266], [4.711, 6.505, 7.21], [4.702, 2.432, 11.485], [7.852, 10.403, 7.476], [8.174, 10.184, 12.322], [9.651, 4.77, 6.105], [9.295, 4.494, 7.678], [0.627, 6.207, 8.961], [6.132, 10.405, 5.518], [3.072, 6.178, 5.275], [8.939, 4.804, 12.233], [4.128, 8.732, 5.745], [7.008, 7.414, 7.295], [8.808, 6.131, 5.771], [6.715, 4.896, 8.06], [2.352, 7.602, 7.341], [0.144, 9.618, 12.626], [8.712, 0.802, 5.12], [1.878, 7.82, 11.885], [2.51, 1.845, 7.431], [8.668, 0.769, 9.757], [6.911, 6.36, 11.879], [0.142, 3.322, 10.849], [8.654, 1.535, 24.524], [5.532, 5.766, 17.659], [8.503, 0.029, 20.498], [2.214, 1.094, 19.555], [2.086, 4.84, 14.41], [8.624, 3.286, 22.57], [8.642, 8.059, 17.12], [7.262, 1.861, 20.729], [0.969, 8.521, 24.598], [9.789, 8.738, 20.975], [7.33, 4.591, 20.777], [4.645, 1.572, 20.883], [4.778, 5.023, 23.054], [8.657, 8.527, 24.534], [8.621, 10.274, 22.578], [2.274, 8.837, 20.037], [5.898, 3.276, 22.758], [3.408, 1.527, 24.536], [8.627, 6.785, 22.569], [3.824, 6.361, 18.415], [0.654, 6.779, 22.769], [0.442, 8.406, 19.4], [7.144, 10.253, 17.197], [9.854, 4.951, 20.893], [3.409, 8.518, 24.524], [7.368, 6.776, 24.151], [2.4, 4.048, 18.423], [10.034, 5.031, 23.056], [0.675, 1.133, 17.209], [9.88, 1.432, 20.977], [7.362, 3.281, 24.15], [3.375, 6.756, 22.576], [3.489, 6.819, 20.388], [0.466, 5.113, 18.996], [10.034, 8.526, 23.067], [3.368, 10.28, 22.58], [3.369, 3.267, 22.571], [3.407, 5.014, 24.53], [10.034, 1.528, 23.063], [0.967, 1.529, 24.593], [0.964, 5.029, 24.588], [7.365, 10.278, 24.158], [5.178, 0.707, 17.04], [0.332, 3.031, 19.125], [0.646, 3.278, 22.772], [2.119, 10.274, 24.168], [6.218, 8.524, 24.582], [0.647, 10.276, 22.784], [8.908, 3.098, 20.372], [5.703, 3.307, 20.514], [6.213, 5.027, 24.58], [1.577, 6.434, 19.99], [8.654, 5.035, 24.521], [8.26, 6.316, 20.48], [3.733, 10.252, 20.335], [0.796, 5.863, 17.177], [4.723, 10.132, 18.612], [2.117, 6.77, 24.161], [2.577, 5.097, 16.625], [9.694, 6.811, 19.162], [4.777, 1.528, 23.06], [6.922, 6.728, 18.96], [6.215, 1.534, 24.583], [8.356, 1.816, 18.604], [5.865, 7.686, 16.884], [4.785, 8.522, 23.058], [9.199, 0.704, 17.225], [5.893, 10.277, 22.774], [9.726, 10.033, 18.795], [2.118, 3.274, 24.159], [5.9, 6.773, 22.76], [4.601, 5.068, 20.882], [9.477, 5.695, 15.124], [3.062, 1.755, 14.456], [9.079, 9.425, 13.82], [6.042, 3.884, 18.583], [10.528, 8.293, 14.807], [4.876, 0.037, 15.181], [1.686, 3.11, 14.357], [4.623, 8.46, 20.931], [0.022, 2.892, 14.022], [7.217, 4.903, 16.404], [4.493, 4.967, 16.181], [2.61, 7.086, 15.594], [5.708, 3.637, 14.165], [7.162, 8.472, 17.887], [2.477, 9.735, 14.616], [9.613, 7.309, 12.312], [1.309, 8.878, 17.315], [8.925, 2.674, 16.292], [1.612, 8.492, 15.644], [1.832, 2.172, 18.199], [3.497, 1.784, 17.41], [1.703, 3.204, 16.22], [8.756, 4.367, 18.571], [6.349, 2.261, 16.663], [7.673, 3.44, 17.33], [7.318, 9.104, 19.662], [7.908, 8.252, 14.217]]}, "run_times": ["melt and quench of 2 cells with the learned potential PET-MAD, 64 runs (171 atoms): 2,789 to 5,677 s each on 4 vCPUs (AMD EPYC, Intel Xeon).", "r²SCAN relaxation, 128 runs (171 atoms): 146 to 1,477 s each on 16 vCPUs (AMD EPYC, Intel Xeon).", "HSE06 single point, 4 runs (171 atoms): 483 to 1,180 s each on 16 vCPUs (AMD EPYC, Intel Xeon)."]}